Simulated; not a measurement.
{"formula": "MgMn4O8", "space_group": "C2/m", "property": "refractive index and optical absorption", "method": {"name": "r²SCAN+U by independent particles, moved to HSE06's gap, without excitons, local fields, phonons or spin–orbit coupling", "program": "dft", "known_error": "We have no test on magnets, and in our tests on 54 other crystals with direct gaps over 1.2 eV, it missed the refractive index measured below the gap by 3% on average."}, "notes": ["In a magnet one shift for all transitions is crude, and those within an ion's own shell, which colour many such crystals, are missing.", "The onsets share the error of HSE06's gap. In our tests on 44 magnetic insulators of 3d metals, HSE06 missed the measured gap, mostly an edge of absorption, by 0.7 eV on average, and was usually too wide.", "The remaining notes are on the crystal's structure and ground state.", "In our tests on oxides, the gap in r²SCAN with a U missed measured ones by 0.5 eV on average, and was about as often too wide as too narrow.", "r²SCAN+U can choose the wrong magnetic order, or give one to a crystal that really has none."], "caution": "The crystal's structure or ground state is in some doubt; see the notes after the results.", "structure": {"cell": {"a": 9.758, "b": 5.597, "c": 6.263, "beta": 128.46}, "sites": [["Mg", "2a", 0, 0, 0], ["Mn", "4f", 0.25, 0.25, 0.5], ["Mn", "4i", 0.3137, 0, 0.0682], ["O", "4i", 0.0904, 0, 0.3779], ["O", "4i", 0.4149, 0, 0.6358], ["O", "8j", 0.2045, 0.2359, 0.1483]], "relaxed_in": "r²SCAN+U (U = 1.7 eV on Mn)", "starting_structure": "a calculated one from the Materials Project"}, "values": {"refractive_index_at_long_wavelengths": 2.33, "electronic_permittivity": 5.43, "refractive_index_at_589_nm": 2.47, "refractive_index_at_589_nm_by_polarisation": {"nearly perpendicular to the bc plane": 2.26, "at 10° from c": 2.49, "along b": 2.64}, "birefringence_at_long_wavelengths": 0.322, "birefringence_at_589_nm": 0.382, "abbe_number": 11, "onset_of_direct_absorption_at_1_per_μm_eV": 2.89, "onset_above_band_gap_eV": 0.33, "onset_of_direct_absorption_at_10_per_μm_eV": 3.46, "direct_absorption_at_589_nm_per_μm": 0, "efficiency_of_an_ideal_solar_cell_0.5_μm_thick_by_direct_absorption_percent": 5.0}, "ground_state": {"method": "r²SCAN+U", "program": "dft", "energy_above_hull_meV_per_atom": 64, "magnetic_order": "antiferromagnetic"}, "notes_on_the_results": {"notes": ["Every transition is moved up by 1.33 eV, which makes the least direct gap 2.80 eV, as in HSE06. The band gap in HSE06 is 2.56 eV, and without phonons nothing is absorbed between the two.", "The transition across r²SCAN+U's least direct gap is forbidden or nearly so: its Kane energy 2|p|²/m is under 0.01 eV. The first transition at that point whose mean Kane energy is 1 eV or more lies 2.40 eV higher.", "Some polarisation reaches 1 per μm at 2.86 eV, and at 3.01 eV all of them do, a spread of 0.15 eV. The first polarisation lies along b and the last at 22° from a, 90° apart.", "Up to 10 eV, the mean ε₂, smoothed by 0.1 eV, has peaks of 8.1 at 5.8 eV and 5.8 at 7.4 eV.", "Sunlight (AM1.5G) offers 5.5 mA/cm² above the band gap of 2.56 eV, of which a film 500 nm thick on a mirror, with no reflection at its front, absorbs 2.4 by direct transitions. With only the radiative loss of a perfect absorber with that gap, a film's efficiency would be 5.0%.", "The remaining notes are on the crystal's structure and ground state.", "Another structure of this formula, one from the Materials Project in space group R-3m, lies 13 meV per atom below the crystal."]}, "run_times": {"this_property": ["HSE06 single point with band energies (26 atoms, 30 k-points, bands at 5 k-points, spin-polarised): 88 s on 16 vCPUs (Intel Xeon).", "r²SCAN+U single point with independent-particle optics (26 atoms, 147 k-points, 223 bands, k·p interpolation between the k-points, spin-polarised): 4.0 min on 16 vCPUs (Intel Xeon).", "r²SCAN+U single point with independent-particle optics (26 atoms, 147 k-points, 1 k-point for the optics, 72 empty bands, spin-polarised): 56 s on 16 vCPUs (Intel Xeon).", "Together these used 1.7 vCPU-hours."]}}